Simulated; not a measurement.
{"formula": "Ag2SnSb", "space_group": "C2/m", "property": "Bader charges", "method": {"name": "r²SCAN, with Bader's analysis of the density", "program": "our DFT code", "known_error": "In our tests on over 100 crystals, our DFT code's and VASP's mean charges of an element differed by 0.01 e in the median, and by about 0.3 e at most, in perchlorates, where our DFT code's match a calculation with all the electrons."}, "notes": ["A Bader charge is not an oxidation state: in a salt it's usually smaller, and in an alloy it also counts how the atoms share the space.", "Our own script averages the atoms' charges, and gives any maximum of the density on a bond between two like atoms of a non-metal or metalloid to those atoms.", "Electrons between the atoms, as in an electride, count as an atom's unless the density has a maximum there.", "The values leave out spin–orbit coupling."], "values": {"mean_charges_e": {"Ag": -0.09, "Sn": 0.29, "Sb": -0.1}, "mean_basin_volumes_Å3": {"Ag": 20.5, "Sn": 23.2, "Sb": 27.2}}, "structure": {"cell": {"a": 17.719, "b": 3.52, "c": 5.922, "beta": 98.48}, "sites": [["Ag", "4i", 0.0102, 0, 0.2534], ["Ag", "4i", 0.2549, 0, 0.6925], ["Sn", "4i", 0.3861, 0, 0.4419], ["Sb", "4i", 0.1397, 0, 0.0094]], "relaxed_in": "r²SCAN", "starting_structure": "a calculated one from the Alexandria database"}, "ground_state": {"method": "r²SCAN", "program": "our DFT code", "energy_above_hull_meV_per_atom": 155, "magnetic_order": "none"}, "notes_on_the_results": {"notes": ["The remaining notes are on the crystal's structure and ground state.", "The crystal's relaxation began in space group P-1 with 8 atoms in the primitive cell, and ended within 0.03 Å of the higher symmetry of space group C2/m."]}, "run_times": {"this_property": ["Our DFT code, r²SCAN single point with Bader charges (8 atoms, 490 k-points): 29 s on 16 vCPUs (Intel Xeon)."]}}